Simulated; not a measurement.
{"material": "P4₂/mnm V₈N(100) on Im-3m W(100)", "family": "joints between two conductors", "design": {"substrate": "W", "film": "V8N", "fit": 1}, "method": "One abrupt interface between two stoichiometric slabs in vacuum, at 0 K, with the film strained to the substrate. Indices are on the axes of each space group's standard setting. Each crystal was relaxed beforehand in r²SCAN+rVV10 in VASP. The learned potential PET-MAD ranked its faces and endings, and with D3 chose the arrangement, and but for magnetic metals and some other magnets set the film's thinning and inner displacements and each slab's far face, which DFT holds as they are. r²SCAN+rVV10 in our DFT code (PAW, 480 eV, dipole correction) relaxed up to 6 Å on each side of the interface, and the same atoms of each slab alone, for up to three pairs of endings. The values are those of the pair with the highest work of separation less the cost of its two cuts, which is the potential's. That pair's bare film is then compared, by its shape, with a table, made once beforehand, of the substrates that this library's calculations relaxed for the same cut of its face. Here the most like of them lies clearly above the lowest in a cell that tiles this one, of those with no more paired anions. So the film is also started from that lowest slab, strained to fit, and relaxed and run in the same way as the search's. It ends 0.20 J/m² lower, so the work of separation, the film's bare levels and the contact potential are that film's.", "check_against_measurements": {"summary": "The works were compared with published values for 30 pairs. The 6 pairs of solid elements, whose values rest on estimated surface energies, were 0.27 J/m² off (root mean square), but the 24 of a metal on a carbide, nitride or boride, mostly measured as liquid drops and then raised by 28% (the median by which the solid metals' calculated surface energies exceed their liquids' measured surface tensions), were 1.3 J/m² too high on average, and their differences hardly beat predicting none (1.15 against 1.26 J/m²). The work functions of 41 faces, nearly all of elements, were 0.31 eV off, and 0.11 eV too low on average. Works between other compounds, and the distance, are unchecked. About a fifth of the library was added after this comparison: most of its magnets, ordered alloys and semimetals, every crystal of over 24 atoms, and those with Pr, Nd or a noble gas.", "properties": {"work of separation": {"bar": "missed, with an error in a change of 1.18 J/m², against a bar of 0.45 and 1.44 for predicting no change", "least_change_taken_as_resolved": "1.45 J/m²"}, "contact potential": {"bar": "missed, with an error in a change of 0.41 eV, against a bar of 0.30 and 0.82 for predicting no change", "least_change_taken_as_resolved": "0.45 eV"}}}, "warnings": ["Nothing tests how far the two crystals would react in time, or whether this interface could be grown. Other faces, endings or oxygen contents can give very different values."], "caution": "Some of these results are doubtful; see the notes after them.", "substrate": {"formula": "W", "space_group": "Im-3m", "lattice_lengths_A": [3.159, 3.159, 3.159], "face": "(100)", "cells_in_the_ending": 1, "outer_planes_before_relaxing": "W, W at 1.6 Å", "bare_work_function_eV": 4.49}, "film": {"formula": "V8N", "space_group": "P4_2/mnm", "lattice_lengths_A": [8.673, 8.673, 2.954], "face": "(100)", "cells_in_the_ending": 1, "outer_planes_before_relaxing": "V₂, V₂ at 2.0 Å, V₂ at 2.2 Å (the cut goes through a plane of V₄, and leaves it partly filled, with V₂)", "on_the_relaxed_bare_face": "each element's outermost atom lies at a depth of 0.0 Å for V and 2.8 Å for N", "note": "The lattice lengths are the unstrained crystal's, and the bare levels the strained film's.", "bare_work_function_eV": 3.73}, "fit": "3 cells of V₈N(100) on 8 of W(100), with [001] along [01-1], in 79.8 Å² and 145 atoms; the film is strained by +3.0% and +0.8% in the plane and −2.1% along its normal", "values": {"work_of_separation_J_per_m2": 6.1, "shortest_distance_across_A": 2.49, "contact_potential_eV": -0.76}, "standard_errors": {"work_of_separation_J_per_m2": 0.1, "shortest_distance_across_A": 0.08, "contact_potential_eV": 0.51}, "definitions": {"work_of_separation_J_per_m2": "The energy to part the interface into two relaxed slabs, with the film still strained.", "shortest_distance_across_A": "The shortest distance between an atom of the substrate and one of the film.", "contact_potential_eV": "The film's work function less the substrate's, on the bare faces that join.", "standard_errors": "Rough allowances for tied endings or joined cells, a field in a slab, charge in r²SCAN's bands or a semimetal's gap on the k-mesh. They aren't statistical, and leave out the method's own error."}, "search": ["the learned potential PET-MAD, with D3's dispersion, relaxed 30 placings of 3 pairs of endings, and has a work of separation of 6.86 J/m² for this one, against its own bare slabs", "V₈N ends, before relaxing and in one cell of its face, in V₂, V₂ at 2.0 Å, V₂ at 2.2 Å (the cut goes through a plane of V₄, and leaves it partly filled, with V₂)"], "other_endings": ["with V₈N ending in V₂, V₂ at 0.4 Å, N at 1.4 Å, V₃ at 2.4 Å, the search's own cells rank 0.14 J/m² behind in the same DFT, and that pair was taken no further", "with V₈N ending in V₂, N at 1.0 Å, V₃ at 2.0 Å, V at 2.4 Å (the cut goes through a plane of V₃, and leaves it partly filled, with V₂), the search's own cells rank 0.98 J/m² behind in the same DFT, and that pair was taken no further", "another pair of endings ties with the first, in this ranking or in the potential's alone, so its values could have come first"], "bonding": "shortest distance across 2.49 Å (V–W, the film's atom first); contacts within 1.17 times their covalent radii and 0.7 Å of both atoms' shortest: V–W 52.6 per nm² at 2.49–3.36 Å", "structure": {"cell_A": [[6.318, 6.318, 0.0], [-6.318, 6.318, 0.0], [0.0, 0.0, 38.4]], "symbols": "W W W W W W W W W W W W W W W W W W W W W W W W W W W W W W W W W W W W W W W W W W W W W W W W W W W W W W W W W W W W W W W W V V N V V V V V V V V N V V V V V V V V N V V V V V V V V N V V V V V V V V N V V V V V V V V N V V V V V V V V N V V V V V V V V N V V V V V V V V N V V V V V V", "substrate_atoms": 64, "positions_from_the_learned_potential_A": [[-1.57, 4.74, 7.14], [-3.16, 6.32, 8.54], [-1.58, 4.74, 10.19], [-3.16, 6.32, 11.73], [-1.58, 4.74, 13.32], [-3.15, 6.32, 14.89], [-1.57, 4.74, 16.47], [-3.09, 3.1, 18.05], [-1.57, 7.9, 7.14], [-3.16, 9.48, 8.54], [-1.58, 7.9, 10.19], [-3.16, 9.48, 11.73], [-1.58, 7.9, 13.33], [3.16, 3.16, 14.92], [-1.58, 7.9, 16.51], [-3.18, 6.31, 18.01], [-4.73, 7.9, 7.14], [0.0, 3.16, 8.54], [-4.74, 7.9, 10.19], [0.0, 3.16, 11.73], [1.58, 1.58, 13.32], [0.01, 3.17, 14.89], [1.58, 1.59, 16.47], [-0.07, 0.08, 18.07], [1.59, 4.74, 7.14], [0.0, 6.32, 8.54], [1.58, 4.74, 10.19], [-0.0, 6.32, 11.73], [1.58, 4.74, 13.33], [-0.0, 6.32, 14.91], [1.58, 4.74, 16.53], [0.03, 3.19, 18.03], [1.59, 7.9, 7.14], [0.0, 9.48, 8.54], [1.58, 7.9, 10.19], [-0.0, 9.48, 11.73], [1.58, 7.9, 13.32], [-0.0, 9.47, 14.89], [1.58, 7.89, 16.47], [0.01, 6.31, 18.15], [-4.73, 4.74, 7.14], [-6.32, 6.32, 8.54], [-4.74, 4.74, 10.19], [-0.0, 12.64, 11.73], [1.58, 11.06, 13.32], [-0.0, 0.0, 14.89], [-4.74, 4.74, 16.44], [0.02, 9.51, 18.01], [-1.57, 11.06, 7.14], [3.16, 6.32, 8.54], [-1.58, 11.06, 10.19], [3.16, 6.32, 11.73], [4.73, 4.74, 13.32], [3.15, 6.31, 14.89], [4.73, 4.74, 16.47], [3.15, 3.18, 18.14], [-1.57, 1.58, 7.14], [-3.16, 3.16, 8.54], [-1.58, 1.58, 10.19], [3.16, 9.48, 11.73], [4.74, 7.9, 13.32], [-3.16, 3.16, 14.88], [-1.58, 1.58, 16.45], [3.13, 6.3, 18.04], [2.14, 8.42, 31.26], [-1.59, 1.62, 31.21], [4.56, 6.0, 30.71], [-0.1, 0.13, 29.63], [0.54, 10.02, 29.65], [-3.18, 3.21, 29.42], [3.57, 6.99, 29.23], [-4.89, 4.92, 27.72], [5.25, 5.31, 27.45], [-1.55, 1.59, 27.29], [2.06, 8.5, 27.28], [-3.93, 3.95, 26.36], [0.63, 9.92, 25.39], [-6.27, 6.3, 25.4], [3.77, 6.81, 25.29], [-2.94, 2.98, 25.02], [-0.83, 11.44, 23.48], [-4.65, 4.67, 23.11], [2.19, 8.41, 23.09], [-1.46, 1.49, 23.02], [4.48, 6.06, 22.1], [0.01, 0.02, 21.15], [0.38, 9.82, 21.09], [-3.16, 3.17, 21.03], [3.74, 7.0, 20.55], [-4.76, 4.77, 19.39], [-1.49, 11.11, 19.35], [0.04, 6.31, 31.26], [2.63, 5.83, 31.21], [2.46, 3.89, 30.71], [4.11, 4.34, 29.63], [-1.56, 7.91, 29.65], [1.04, 7.42, 29.42], [1.46, 4.88, 29.23], [-0.68, 9.13, 27.72], [3.14, 3.2, 27.45], [2.66, 5.8, 27.29], [-0.05, 6.4, 27.28], [0.29, 8.17, 26.36], [-1.47, 7.82, 25.39], [-2.06, 10.51, 25.4], [1.66, 4.7, 25.29], [1.27, 7.19, 25.02], [-3.05, 9.39, 23.45], [-0.42, 8.94, 23.32], [0.02, 6.32, 23.21], [2.68, 5.72, 22.95], [2.27, 4.08, 21.86], [4.17, 4.2, 21.43], [-1.57, 7.92, 21.66], [0.98, 7.2, 21.28], [1.62, 4.72, 19.94], [1.62, 8.03, 19.37], [-1.57, 7.89, 19.55], [-2.07, 4.21, 31.26], [0.52, 3.72, 31.21], [0.35, 1.78, 30.71], [2.01, 2.24, 29.63], [-3.67, 5.8, 29.65], [-1.07, 5.31, 29.42], [-0.64, 2.78, 29.23], [-2.79, 7.03, 27.72], [1.04, 1.1, 27.45], [0.55, 3.69, 27.29], [-2.15, 4.29, 27.28], [-1.82, 6.06, 26.36], [-3.58, 5.71, 25.39], [-4.17, 8.41, 25.4], [-0.45, 2.59, 25.29], [-0.84, 5.08, 25.02], [-5.09, 7.17, 23.48], [-2.6, 6.76, 23.32], [-2.06, 4.17, 23.08], [0.62, 3.67, 22.95], [0.29, 1.87, 22.1], [2.15, 2.18, 21.42], [-3.48, 5.96, 21.08], [-0.87, 5.38, 21.26], [-0.66, 2.61, 20.56], [-1.69, 4.7, 19.37], [-4.78, 7.82, 19.35]], "relaxed_positions_A": [[-1.57, 4.74, 7.14], [-3.16, 6.32, 8.54], [-1.58, 4.74, 10.19], [-3.16, 6.32, 11.73], [-1.58, 4.74, 13.33], [-3.16, 6.32, 14.89], [-1.57, 4.74, 16.47], [-3.1, 3.1, 18.08], [-1.57, 7.9, 7.14], [-3.16, 9.48, 8.54], [-1.58, 7.9, 10.19], [-3.16, 9.48, 11.73], [-1.58, 7.9, 13.33], [3.16, 3.16, 14.91], [-1.58, 7.9, 16.51], [-3.2, 6.3, 18.01], [-4.73, 7.9, 7.14], [0.0, 3.16, 8.54], [-4.74, 7.9, 10.19], [0.0, 3.16, 11.73], [1.58, 1.58, 13.32], [-0.0, 3.16, 14.89], [1.58, 1.58, 16.47], [-0.06, 0.06, 18.07], [1.59, 4.74, 7.14], [0.0, 6.32, 8.54], [1.58, 4.74, 10.19], [0.0, 6.32, 11.73], [1.58, 4.74, 13.34], [-0.0, 6.32, 14.91], [1.58, 4.74, 16.52], [0.03, 3.2, 18.06], [1.59, 7.9, 7.14], [0.0, 9.48, 8.54], [1.58, 7.9, 10.19], [0.0, 9.48, 11.73], [1.58, 7.9, 13.33], [-0.01, 9.47, 14.89], [1.58, 7.89, 16.47], [0.01, 6.31, 18.13], [-4.73, 4.74, 7.14], [-6.32, 6.32, 8.54], [-4.74, 4.74, 10.19], [0.0, 12.64, 11.73], [1.58, 11.06, 13.32], [-0.0, 0.0, 14.89], [-4.74, 4.74, 16.44], [0.02, 9.51, 18.01], [-1.57, 11.06, 7.14], [3.16, 6.32, 8.54], [-1.58, 11.06, 10.19], [3.16, 6.32, 11.73], [4.74, 4.74, 13.32], [3.15, 6.32, 14.89], [4.73, 4.74, 16.47], [3.15, 3.17, 18.11], [-1.57, 1.58, 7.14], [-3.16, 3.16, 8.54], [-1.58, 1.58, 10.19], [3.16, 9.48, 11.73], [4.74, 7.9, 13.33], [-3.16, 3.16, 14.9], [-1.58, 1.58, 16.48], [3.12, 6.29, 18.06], [2.16, 8.39, 31.29], [-1.57, 1.59, 31.24], [4.58, 5.97, 30.74], [-0.08, 0.11, 29.66], [0.56, 9.99, 29.68], [-3.16, 3.18, 29.45], [3.59, 6.97, 29.26], [-4.87, 4.9, 27.75], [5.27, 5.29, 27.48], [-1.53, 1.56, 27.32], [2.08, 8.48, 27.31], [-3.91, 3.93, 26.39], [0.65, 9.9, 25.42], [-6.25, 6.28, 25.43], [3.79, 6.78, 25.32], [-2.92, 2.96, 25.05], [-0.81, 11.41, 23.5], [-4.64, 4.67, 23.1], [2.2, 8.41, 23.11], [-1.45, 1.49, 23.04], [4.52, 6.04, 22.11], [0.03, -0.0, 21.16], [0.4, 9.8, 21.08], [-3.17, 3.18, 21.05], [3.72, 6.98, 20.63], [-4.77, 4.78, 19.44], [-1.48, 11.1, 19.38], [0.06, 6.29, 31.29], [2.65, 5.8, 31.24], [2.48, 3.87, 30.74], [4.13, 4.32, 29.66], [-1.54, 7.89, 29.68], [1.06, 7.39, 29.45], [1.48, 4.86, 29.26], [-0.66, 9.11, 27.75], [3.16, 3.18, 27.48], [2.68, 5.78, 27.32], [-0.03, 6.37, 27.31], [0.31, 8.14, 26.39], [-1.45, 7.8, 25.42], [-2.04, 10.49, 25.43], [1.68, 4.68, 25.32], [1.29, 7.17, 25.05], [-2.98, 9.32, 23.49], [-0.38, 8.9, 23.31], [0.07, 6.27, 23.21], [2.72, 5.7, 22.98], [2.31, 4.04, 21.96], [4.2, 4.17, 21.45], [-1.49, 7.88, 21.6], [1.08, 7.16, 21.3], [1.65, 4.66, 19.86], [1.61, 8.04, 19.4], [-1.61, 7.9, 19.56], [-2.05, 4.18, 31.29], [0.54, 3.7, 31.24], [0.37, 1.76, 30.74], [2.03, 2.21, 29.66], [-3.65, 5.78, 29.68], [-1.05, 5.29, 29.45], [-0.62, 2.76, 29.26], [-2.77, 7.0, 27.75], [1.06, 1.08, 27.48], [0.57, 3.67, 27.32], [-2.13, 4.27, 27.31], [-1.8, 6.04, 26.39], [-3.56, 5.69, 25.42], [-4.15, 8.38, 25.43], [-0.43, 2.57, 25.32], [-0.82, 5.06, 25.05], [-5.06, 7.16, 23.49], [-2.56, 6.72, 23.3], [-2.05, 4.16, 23.1], [0.65, 3.64, 22.97], [0.32, 1.83, 22.1], [2.19, 2.15, 21.44], [-3.45, 5.95, 21.09], [-0.82, 5.32, 21.24], [-0.64, 2.63, 20.63], [-1.73, 4.7, 19.4], [-4.78, 7.81, 19.38]], "largest_force_eV_per_A": 0.033}, "notes_on_the_results": {"warnings": ["The joined cell has rearranged, moving an atom of V in V₈N by 2.5 Å, and another search could end elsewhere.", "Alone, the slab of V₈N has rearranged, moving an atom of V by 2.6 Å. Its bare levels are that slab's, and the work is measured against it.", "The joined cell is the search's own, and wasn't started again from the lower bare film, so it may not be the lowest. A lower one would have a higher work, and could have another line-up and dipole.", "The comparison with measurements had each search's own bare slabs and joined cell, so it doesn't test a work that is found this way."]}, "run_times": ["structure search with the learned potential PET-MAD and D3 (145 atoms): 338 s on 16 vCPUs (AMD EPYC).", "r²SCAN+rVV10 relaxation of a slab in our DFT code, 7 runs (64 to 145 atoms): 98 to 899 s each on 16 vCPUs (AMD EPYC, Intel Xeon).", "r²SCAN+rVV10 single point of a slab in our DFT code, 3 runs (145 atoms): 191 to 264 s each on 60 vCPUs (AMD EPYC).", "r²SCAN+rVV10 single point of a slab in our DFT code, 4 runs (64 to 81 atoms): 52 to 113 s each on 16 vCPUs (AMD EPYC, Intel Xeon).", "r²SCAN+rVV10 relaxation of the film that starts from the table's slab in our DFT code (81 atoms): 77 s on 16 vCPUs (Intel Xeon).", "r²SCAN+rVV10 single point of the film that starts from the table's slab in our DFT code (81 atoms): 64 s on 16 vCPUs (Intel Xeon)."]}